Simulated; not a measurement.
{"formula": "C12H12CoN10O10S2", "space_group": "P-1", "property": "Bader charges", "method": {"name": "r²SCAN+rVV10, with Bader's analysis of the density", "program": "our DFT code", "known_error": "In our tests on over 100 crystals, our DFT code's and VASP's mean charges of an element differed by 0.01 e in the median, and by about 0.3 e at most, in perchlorates, where our DFT code's match a calculation with all the electrons."}, "notes": ["Sites are numbered by element in the order of the structure's list, and are given only where an element's atoms differ by 0.05 e or more.", "A Bader charge is not an oxidation state: in a salt it's usually smaller, and in an alloy it also counts how the atoms share the space.", "Our own script averages the atoms' charges, and gives any maximum of the density on a bond between two like atoms of a non-metal or metalloid to those atoms.", "The remaining notes are on the crystal's structure and ground state.", "Without a U, the gap in r²SCAN+rVV10 of a compound with moments on an open d shell can be several times too narrow.", "r²SCAN+rVV10 can choose the wrong magnetic order, or give one to a crystal that really has none."], "caution": "The crystal's structure or ground state is in some doubt; see the notes after the results.", "values": {"mean_charges_e": {"Co": 1.4, "C": 0.61, "O": -0.89, "N": -0.93, "H": 0.17, "S": 3.71}, "charges_of_unlike_sites_e": {"C1": 0.45, "C2": 0.32, "C3": 0.47, "C4": 1.07, "C5": 1.08, "C6": 0.3, "O1": -0.64, "O2": -0.53, "O3": -0.56, "O4": -1.34, "O5": -1.36, "N1": -1.3, "N2": -1.29, "N3": 0.88, "N4": -1.47, "N5": -1.48, "H1": 0.14, "H2": 0.11, "H3": 0.15, "H4": 0.19, "H5": 0.19, "H6": 0.21}, "mean_basin_volumes_Å3": {"Co": 9.3, "C": 10.1, "O": 16.3, "N": 10.9, "H": 5.2, "S": 4.5}}, "structure": {"cell": {"a": 6.45, "b": 8.771, "c": 9.958, "alpha": 64.41, "beta": 77.28, "gamma": 82.79}, "sites": [["Co", "1a", 0, 0, 0], ["C", "2i", 0.0353, 0.3641, 0.7299], ["C", "2i", 0.1626, 0.4987, 0.658], ["C", "2i", 0.1609, 0.9999, 0.6726], ["C", "2i", 0.2699, 0.3149, 0.8716], ["C", "2i", 0.2644, 0.783, 0.8589], ["C", "2i", 0.283, 0.9033, 0.6075], ["O", "2i", 0.2784, 0.9166, 0.0911], ["O", "2i", 0.3209, 0.0757, 0.2014], ["O", "2i", 0.3533, 0.8027, 0.317], ["O", "2i", 0.3892, 0.3489, 0.4329], ["O", "2i", 0.4003, 0.4737, 0.1529], ["N", "2i", 0.1044, 0.2508, 0.8614], ["N", "2i", 0.15, 0.9239, 0.828], ["N", "2i", 0.3183, 0.9334, 0.205], ["N", "2i", 0.3124, 0.4666, 0.749], ["N", "2i", 0.3505, 0.7649, 0.728], ["H", "2i", 0.1033, 0.6596, 0.3012], ["H", "2i", 0.0826, 0.1203, 0.6174], ["H", "2i", 0.1679, 0.6103, 0.553], ["H", "2i", 0.2934, 0.6933, 0.9687], ["H", "2i", 0.3296, 0.9154, 0.4924], ["H", "2i", 0.3615, 0.2589, 0.961], ["S", "2i", 0.5002, 0.599, 0.7186]], "relaxed_in": "r²SCAN+rVV10", "starting_structure": "a measured one from the Crystallography Open Database"}, "ground_state": {"method": "r²SCAN+rVV10", "program": "our DFT code", "energy_above_hull_meV_per_atom": 451, "magnetic_order": "ferromagnetic", "kind_of_order_is_decided_in_this_method": false}, "notes_on_the_results": {"notes": ["The basins leave out 4% of the cell, where the density is under 0.001 electrons per bohr³.", "The remaining notes are on the crystal's structure and ground state.", "Its volume ends 6% smaller than in the measured structure from which it began. The calculation leaves out thermal and zero-point expansion.", "The magnetic order is undecided, since the lowest states are too close to rank with confidence."]}, "run_times": {"this_property": ["Our DFT code, r²SCAN+rVV10 single point with Bader charges (47 atoms, 80 k-points, spin-polarised): 3.0 min on 16 vCPUs (AMD EPYC)."]}}